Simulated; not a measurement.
{"fragment": "cyclo[CH(SiI)CHCHCHCH]", "formula": "SiC5H5I", "face": "C49-TiSi₂(021)", "about": "Part of a network of reactions for the thermal atomic layer deposition of TiSi2 on itself. The slab was cut from the crystal at rev-vdW-DF2's lattice (a = 3.537, b = 13.585, c = 3.572 Å), and is 8.6 Å thick, with its lowest 56% of atoms held and Si outermost. In rev-vdW-DF2 it had the lowest surface energy, by only 0.1%, of 34 endings of 9 low-index faces that aren't polar, each in its smallest cell, at chemical potentials midway between those of the film's equilibria with its two neighbouring solids. In rev-vdW-DF2's tests of this slab with Cl, CO and an adatom, a finer k-mesh than the energies' moved an energy of adsorption by up to 0.010 eV (0.7%), a wider cell (where the site was the same) by 0.01 eV (0.8%), and more held layers by 0.04 eV (3.3%), where the percentages are of those energies' mean size. By rev-vdW-DF2's static energies this ending would take up more Si even at the film's Si-poor limit, so a lone fragment here binds to a face that would probably be partly covered. The solid TiSi2 of a cycle's reactions is the usual form, against which this one's static energy is -0.015 eV an atom in rev-vdW-DF2. The film is taken to be this form of the crystal, though it may grow in another, or be amorphous.", "method": "Plane-wave PAW DFT. rev-vdW-DF2 made the structures and vibrations, from starts that learned potentials proposed, and r²SCAN+rVV10, optB88-vdW and RPBE are single points on those structures. optB88-vdW is close kin to rev-vdW-DF2, so their agreement shows little, and RPBE has no dispersion, so it binds large fragments too weakly. A star marks what is adsorbed. Each fragment is alone in its cell on a clean face, where a film that grows is crowded and rough. Energies are electronic, with no zero-point energy unless they say so. The slab is Ti30Si60, with its lowest 50 atoms held, in a cell of 1.36 nm² by 25 Å, with a dipole correction. Its k-mesh is 2×2 shifted for structures and 3×3 for energies, which are extrapolated from a Gaussian smearing of 0.2 eV. Each energy had a search for lower electronic states. rev-vdW-DF2's also tested for a magnet, and the other methods have spin only where it found one. Free molecules and solids were relaxed in rev-vdW-DF2 too, in cells and meshes of their own, and each method has one cutoff for them and the slab. Atoms count as bonded within 1.22 times the sum of their covalent radii plus 0.1 Å, and hollows of different stacking aren't told apart. Wavenumbers are with the slab held still, so by the reduced mass the stretch of a bond to one of its atoms is too low, by up to about half where that atom is much the lighter.", "search": "The learned potential PET-MAD relaxed 112 starts, which were made by docking it at random sites. It then tried 96 changes to the lowest. Another learned potential relaxed 144 more starts. DFT relaxed 4 of the proposed structures.", "known_errors": ["Against 9 binding energies of H, O and small molecules on Ru, Rh and Ir, derived from measurements, the mean absolute error was 0.33 eV (29% of the mean size) in rev-vdW-DF2, 0.49 (43%) in r²SCAN+rVV10, 0.33 (29%) in optB88-vdW and 0.29 (25%) in RPBE. In rev-vdW-DF2, all of them were too strong. RPBE's error is mostly that of NH₃ and two alkanes, which it binds too weakly or not at all. In rev-vdW-DF2, 7 differences between them of over 0.2 eV (0.61 on average) were 25% off, and 100% had the right sign. So rev-vdW-DF2 missed our pass mark (0.2 eV and 25%, with differences under 50% off and 85% right in sign). Trends between faces are barely tested. No measured case had a halogen, a precursor or a large ligand, or was on Mo or a compound.", "A random 75 early fragments were searched again, about three times as hard and from another seed. In rev-vdW-DF2 that found a state over 0.1 eV lower (3% of a mean formation energy) in 6 of them, by at most 0.8 eV. The larger ones among them had had about 50 to 65 starts on PET-MAD, where later ones have 112."], "first_starts_that_became_something_else_on_PET-MAD": {"[I][Si]1[CH]2[CH][CH][CH][CH]21*": 12, "cyclo[CH(Si)CHCHCHCH]* + I*": 11, "(Cp)* + SiI*": 1, "cyclo[CCHCH(SiI)CHCH]* + H*": 1}, "formation_energy_eV": {"reaction": "HI(g) + SiH4(g) + 5 CH4(g) → cyclo[CH(SiI)CHCHCHCH]* + 10 H2(g)", "rev-vdW-DF2": 3.71, "r²SCAN+rVV10": 4.26, "optB88-vdW": 3.75, "RPBE": 5.78, "range": "2.07 eV, 47% of their mean size (0.55 eV without RPBE)", "signs": "agree"}, "in_rev-vdW-DF2": {"bonded": "Si to 2 Si and 1 Ti; C to 1 Si (×2)", "bonds_to_the_slab_Å": {"Si2–Si(s)": [2.34, 2.38], "Si2–Ti(s)": [2.86], "C5–Si(s)": [1.98], "C11–Si(s)": [2.01]}, "own_bonds_Å": {"I1–Si2": 2.52, "Si2–C3": 1.93, "C3–C5": 1.55, "C5–C7": 1.5, "C7–C9": 1.35, "C3–C11": 1.55, "C9–C11": 1.49}, "bader_charge_e": -1.09, "bader_charges_e": {"I1": -0.46, "Si2": 0.97, "C3": -0.61, "C5": -0.54, "C7": -0.07, "C9": -0.05, "C11": -0.51}, "work_function_eV": {"clean": 4.95, "with_it": 4.64}, "d_band_centre_of_the_bonded_atoms_when_clean_eV": 1.01, "largest_move_of_a_slab_atom_Å": 0.2, "poses_and_their_eV_above_it_on_the_structures_mesh": [["Si to 2 Si and 1 Ti; C to 1 Si (×2)", 0.0], ["Si to 2 Si and 1 Ti; C to 1 Si (×2)", 0.12], ["Si to 2 Si and 1 Ti; C to 1 Si (×2)", 0.16]], "structure_Å": "I1 0.00 0.00 3.05; Si2 1.22 -1.21 1.20; C3 2.62 -2.21 2.06; H4 2.57 -1.95 3.14; C5 4.08 -1.92 1.60; H6 4.49 -0.98 2.00; C7 4.79 -3.17 2.04; H8 5.87 -3.24 2.13; C9 3.91 -4.19 2.23; H10 4.18 -5.21 2.50; C11 2.51 -3.75 1.95; H12 1.75 -4.18 2.63; Ti(s) 1.79 -2.19 -1.43; Si(s) 1.74 0.43 -0.39; Si(s) -0.53 -2.39 0.11; Si(s) 4.21 -2.01 -0.37; Si(s) 2.02 -4.47 0.14"}, "doubts": ["Some of these results are doubtful; see the notes after them."], "notes_on_the_results": {"doubts": ["In DFT 1 of its 4 starts didn't stay whole, and the lowest of those became cyclo[CH(Si)CHCHCHCH]* + I*, so this minimum may be a high and short-lived one, whose energy is no guide to how strongly the face binds it."]}, "run_times": ["a search for a fragment's poses with the learned potential PET-MAD (102 atoms): 1,065 s on 16 vCPUs (Intel Xeon).", "relaxations with a learned potential, and not DFT (102 atoms): 27 s on one shared H100.", "rev-vdW-DF2 relaxation of a slab, 5 runs (90 to 102 atoms): 52 to 231 s each on 16 vCPUs (AMD EPYC, Intel Xeon).", "rev-vdW-DF2 single point on a slab, with a search for lower electronic states, 3 runs (90 to 102 atoms): 31 to 309 s each on 16 vCPUs (AMD EPYC, Intel Xeon).", "r²SCAN+rVV10 single point on a slab, with a search for lower electronic states, 2 runs (90 to 102 atoms): 119 to 567 s each on 16 vCPUs (AMD EPYC, Intel Xeon).", "optB88-vdW single point on a slab, with a search for lower electronic states, 2 runs (90 to 102 atoms): 33 to 207 s each on 16 vCPUs (AMD EPYC, Intel Xeon).", "RPBE single point on a slab, with a search for lower electronic states, 2 runs (90 to 102 atoms): 44 to 129 s each on 16 vCPUs (AMD EPYC, Intel Xeon).", "rev-vdW-DF2 force constants of an adsorbate by finite differences in the DFT code, 2 runs (102 atoms): 402 to 737 s each on 16 vCPUs (AMD EPYC, Intel Xeon)."]}